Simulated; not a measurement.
{"formula": "LiRaZr2F11", "space_group": "I4/m", "property": "electric field gradients and quadrupole couplings", "method": {"name": "r²SCAN", "program": "dft", "known_error": "In our tests on 74 crystals, 83 quadrupole couplings of various elements lay typically 10% from the measured ones, and within 25% four times in five, though small ones can be far off."}, "notes": ["The gradients are for atoms at rest. Vzz is the tensor's principal value of largest size. A coupling is the size of eQVzz/h, for the isotope's tabulated quadrupole moment Q (Stone, IAEA, INDC(NDS)-0833, 2021). A site's number counts its element's sites in the structure's order.", "We haven't compared a gradient at Ra with measurement, so the known error doesn't cover it.", "The values leave out spin–orbit coupling.", "The remaining notes are on the crystal's structure and ground state.", "Nearly all the compounds of Ra from which the hull is built are copies of like elements' compounds, so a missing competing phase is likelier than usual.", "The gap of a halide in r²SCAN is typically 25 to 35% too narrow, by our tests."], "structure": {"cell": {"a": 8.251, "c": 11.426}, "sites": [["Li", "4d", 0, 0.5, 0.25], ["Ra", "4e", 0, 0, 0.1949], ["Zr", "8h", 0.2149, 0.3663, 0], ["F", "4c", 0, 0.5, 0], ["F", "8h", 0.1251, 0.8137, 0], ["F", "16i", 0.0748, 0.2049, 0.3969], ["F", "16i", 0.1126, 0.331, 0.1628]], "relaxed_in": "r²SCAN", "starting_structure": "a guess, made by putting other elements into another crystal's structure, with its cell estimated from like compounds, by learned potentials and a fit to DFT's volumes"}, "values": {"sites": {"Li": {"Vzz_1e21_V_per_m2": 0.068, "asymmetry": 0.0, "Vzz_axis": "along c", "isotope": "7Li", "quadrupole_coupling_size_MHz": 0.066, "highest_NQR_line_MHz": 0.033}, "Ra": {"Vzz_1e21_V_per_m2": -10.7, "asymmetry": 0.0}, "Zr": {"Vzz_1e21_V_per_m2": 7.35, "asymmetry": 0.2, "isotope": "91Zr", "quadrupole_coupling_size_MHz": 31.3, "highest_NQR_line_MHz": 9.3}, "F1": {"Vzz_1e21_V_per_m2": 10.1, "asymmetry": 0.3}, "F2": {"Vzz_1e21_V_per_m2": 4.73, "asymmetry": 0.05}, "F3": {"Vzz_1e21_V_per_m2": 5.3, "asymmetry": 0.57}, "F4": {"Vzz_1e21_V_per_m2": 5.49, "asymmetry": 0.38}}}, "ground_state": {"method": "r²SCAN", "program": "dft", "energy_above_hull_meV_per_atom": 0, "magnetic_order": "none"}, "run_times": {"this_property": ["r²SCAN single point with electric field gradients (30 atoms, 5×5×5 k-mesh): 7 s on 16 vCPUs (AMD EPYC)."]}}